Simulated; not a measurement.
{"formula": "TlPbInBr6", "space_group": "P-31c", "property": "relaxed structure and formation energy", "method": {"name": "r²SCAN+rVV10", "program": "dft"}, "notes": ["A learned potential took the relaxation's first steps, and DFT finished it. No distortion of lower symmetry was looked for, except any that an order of spins or orbitals brings, so the crystal may be unstable against one.", "The values with spin–orbit coupling rest on a further run, with no atom moved. All the others leave it out. In our tests on four compounds of Pb, formation energies lay 0.12 eV per atom below measured enthalpies on average without the coupling, and 0.03 below with it.", "The hull is built from a list of measured and predicted phases of these elements, in the same method. Most of those were relaxed by a learned potential and then loosely by DFT, which in a few left the potential's cell as it was.", "Without spin–orbit coupling, which lowers free atoms of Tl, Pb, Bi and Po, the cohesive energy is too high.", "The formation energy is relative to hcp Tl, fcc Pb, fcc In and solid Br₂.", "Our list of phases has no other structure of this formula, so none was compared.", "Without spin–orbit coupling, the gap in r²SCAN+rVV10 of a halide of Tl or Pb is typically about 10% too narrow."], "structure": {"cell": {"a": 7.454, "c": 13.382}, "sites": [["Tl", "2b", 0, 0, 0], ["Pb", "2c", "1/3", "2/3", 0.25], ["In", "2d", "2/3", "1/3", 0.25], ["Br", "12i", 0.034, 0.3841, 0.6307]], "relaxed_in": "r²SCAN+rVV10", "before_relaxation": {"source": "a calculated one from the Alexandria database", "space_group": "P-31c", "cell": {"a": 7.553, "c": 14.097}, "sites": [["Tl", "2b", 0, 0, 0], ["Pb", "2c", "1/3", "2/3", 0.25], ["In", "2d", "2/3", "1/3", 0.25], ["Br", "12i", 0.0333, 0.3827, 0.6358]]}}, "values": {"formation_energy_eV_per_atom": -0.978, "energy_above_hull_meV_per_atom": 47, "cohesive_energy_eV_per_atom": 2.87, "band_gap_eV": 2.58, "gap_is_direct": false, "least_direct_gap_eV": 2.72, "density_g_per_cm3": 5.19, "volume_Å3_per_atom": 35.77, "magnetic_order": "none", "formation_energy_with_spin_orbit_eV_per_atom": -0.925, "band_gap_with_spin_orbit_eV": 2.51, "least_direct_gap_with_spin_orbit_eV": 2.66, "dimensions_of_bonding": 3, "is_polar": false, "nearest_neighbours_Å": {"In–Br": 2.7, "Pb–Br": 3.03, "Tl–Br": 3.26}, "neighbours": {"Tl": "6 Br at 3.26 Å [TlBr₆ octahedron, angles 86 to 94°]", "Pb": "6 Br at 3.03 Å [PbBr₆ octahedron, angles 77 to 95°]", "In": "6 Br at 2.70 Å [InBr₆ octahedron, angles 88 to 95°]", "Br": "1 In at 2.70 Å, 1 Pb at 3.03 Å and 1 Tl at 3.26 Å"}, "lowest_mixture_of_other_formulas": [{"formula": "TlPb2Br5", "space_group": "P2_1/c", "share_of_atoms": 0.444, "formation_energy_eV_per_atom": -1.051, "structure_is_from": "the Materials Project"}, {"formula": "InBr3", "space_group": "C2/m", "share_of_atoms": 0.37, "formation_energy_eV_per_atom": -1.007, "structure_is_from": "the Materials Project"}, {"formula": "Tl3InBr6", "space_group": "P4_2/m", "share_of_atoms": 0.185, "formation_energy_eV_per_atom": -0.996, "structure_is_by_analogy": true}], "energy_above_that_mixture_meV_per_atom": 47}, "notes_on_the_results": {"notes": ["Through its 6 Br, Tl shares corners with 6 Pb and 6 In. Through its 6 Br, Pb shares edges with 3 In, and corners with 6 Tl. Through its 6 Br, In shares edges with 3 Pb, and corners with 6 Tl.", "No moments survive from a start with parallel spins.", "The band gap is indirect, from Γ to M. The least direct gap lies at Γ."], "on_the_method": {"known_error": "On compounds with a large volume per atom in our tests, it missed measured formation enthalpies by 0.06 eV per atom and volumes by 1.7% on average. Its competing phases and elements may have used any of our builds. Put on one zero, their energies agreed within 0.13 meV per atom in nine of ten, but about one magnetic run in fifty ended in another state."}}, "run_times": {"relaxation_and_ground_state": ["The learned potential PET-MAD, first guess at the structure, which DFT may not use (18 atoms): 9 s on 4 vCPUs (AMD EPYC).", "r²SCAN+rVV10 single point, 2 runs (18 atoms): 19 s (12 k-points) and 34 s (18 k-points, spin-polarised) on 4 vCPUs (Intel Xeon).", "r²SCAN+rVV10 relaxation, 2 runs (18 atoms): 19 s (75 k-points, 2 steps) and 27 s (18 k-points, 7 steps) on 16 vCPUs (Intel Xeon).", "r²SCAN+rVV10 single point with band energies (18 atoms, 18 k-points, bands at 29 k-points): 13 s on 16 vCPUs (Intel Xeon).", "r²SCAN+rVV10 single point with band energies (18 atoms, 18 k-points, bands at 9 k-points): 22 s on 4 vCPUs (Intel Xeon).", "r²SCAN+rVV10+SOC single point with band energies (18 atoms, 12 k-points, bands at 8 k-points): 17 s on 16 vCPUs (Intel Xeon).", "Together these used 26 vCPU-minutes."]}}